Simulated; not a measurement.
{"formula": "ZnSi2P3", "space_group": "Imm2", "property": "Bader charges", "method": {"name": "r²SCAN, with Bader's analysis of the density", "program": "our DFT code", "known_error": "In our tests on over 100 crystals, our DFT code's and VASP's mean charges of an element differed by 0.01 e in the median, and by about 0.3 e at most, in perchlorates, where our DFT code's match a calculation with all the electrons."}, "notes": ["Sites are numbered by element in the order of the structure's list, and are given only where an element's atoms differ by 0.05 e or more.", "A Bader charge is not an oxidation state: in a salt it's usually smaller, and in an alloy it also counts how the atoms share the space.", "Our own script averages the atoms' charges, and gives any maximum of the density on a bond between two like atoms of a non-metal or metalloid to those atoms.", "Electrons between the atoms, as in an electride, count as an atom's unless the density has a maximum there."], "structure": {"cell": {"a": 4.094, "b": 11.063, "c": 4.955}, "sites": [["Zn", "2a", 0, 0, 0], ["Si", "4d", 0, 0.3309, 0.003], ["P", "2b", 0, 0.5, 0.2584], ["P", "4d", 0, 0.1721, 0.2902]], "relaxed_in": "r²SCAN", "starting_structure": "a calculated one from the Alexandria database"}, "values": {"mean_charges_e": {"Zn": 0.66, "Si": 1.8, "P": -1.42}, "charges_of_unlike_sites_e": {"P1": -1.38, "P2": -1.45}, "mean_basin_volumes_Å3": {"Zn": 14.1, "Si": 10.6, "P": 25.6}}, "ground_state": {"method": "r²SCAN", "program": "our DFT code", "energy_above_hull_meV_per_atom": 106, "magnetic_order": "none"}, "run_times": {"this_property": ["Our DFT code, r²SCAN single point with Bader charges (6 atoms, 864 k-points): 44 s on 4 vCPUs (Intel Xeon)."]}}